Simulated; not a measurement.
{"formula": "CdZn3O4", "space_group": "Pmn2_1", "property": "point defect", "of": {"defect": "Ni on Zn's site", "site": ["Zn", "2a", 0, 0.8226, 0.4986]}, "method": {"name": "HSE06 supercell at one k-point, with the atoms held where r²SCAN left them after a search in PBEsol, and corrected for its size", "program": "VASP 6.6.1, with our DFT code for the band gap and the permittivities, and pydefect 0.10.1 for the correction", "known_error": "Twelve levels of V to Ni in five semiconductors, none an oxide or halide, lay 0.2 eV too near the valence band on average and up to 0.75."}, "notes": ["VASP then ran HSE06 on five of the defect's structures and on the perfect cell, with the atoms held. Those are the states that were stable in r²SCAN or might become so, with any other spin that lay lowest in PBEsol but that neither of the two could hold, and the hybrid hasn't tested any other charge. The valence-band top is the perfect cell's highest level, moved by r²SCAN's step from its k-point to the true top, and the gap of 2.0 eV is HSE06's by our DFT code.", "Where Ni has a partly filled d or f shell, its levels are less sure, since its structures and spins come from semilocal functionals, and a hybrid too can misplace such a shell.", "An electron that might trap itself beside it wasn't sought. Only the nearest neighbours are listed, so longer bonds may be left out.", "The remaining notes are on the crystal's structure and ground state.", "The gap of an oxide of Zn, Cd, In or tetravalent Sn in r²SCAN is often half the real one."], "caution": "The crystal's structure or ground state is in some doubt; see the notes after the results.", "structure": {"cell": {"a": 6.657, "b": 5.757, "c": 5.338}, "sites": [["Cd", "2a", 0, 0.1637, 0], ["Zn", "2a", 0, 0.8226, 0.4986], ["Zn", "4b", 0.2486, 0.3361, 0.5005], ["O", "2a", 0, 0.1585, 0.583], ["O", "2a", 0, 0.8025, 0.129], ["O", "4b", 0.2325, 0.6545, 0.6319]], "relaxed_in": "r²SCAN", "starting_structure": "a calculated one from the Alexandria database"}, "values": {"host_band_gap_eV": 1.99, "stable_charges": [1, 0], "transition_levels": [{"charges": "+1/0", "above_valence_band_eV": 0.94, "below_conduction_band_eV": 1.05}]}, "ground_state": {"method": "r²SCAN", "program": "our DFT code", "energy_above_hull_meV_per_atom": 25, "magnetic_order": "none"}, "notes_on_the_results": {"notes": ["Charges from +4 to −2 were calculated, in a supercell of 64 atoms whose images lie 10.3 Å apart. There, at one mean-value k-point, away from Γ, VASP relaxed 36 defect structures with PBEsol, and then, with r²SCAN, the best at each charge that the defect held. A relaxation stops, often at its first step in the second functional, once it is predicted to gain under 4 meV more in the first or 8 meV in the second, and that gain is counted. One that runs out of steps may have up to 50 meV left. The size correction (after Kumagai and Oba) uses a static permittivity of 9.7 to 10.6 by axis. Of two sites it is on the one that is lowest at a charge of 0, by 0.07 eV in PBEsol. Its other charges were started only there, and on another site its levels may differ.", "As the Fermi level rises through the gap, the defect's charge goes from +1 to 0. (+1/0) lies 0.94 eV above the valence-band top and 1.05 eV below the conduction-band bottom. No negative state was found to be stable in the gap.", "Counting from the valence-band top, the study from r²SCAN's energies, in the same gap, has (+1/0) at 1.42 eV.", "At a charge of 0, with two unpaired electrons and 89% of the atoms' spin on one Ni, it has 4 O at 1.95 to 1.97 Å, where Zn had 4 O at 1.96 to 1.99 Å. At a charge of +1, with three unpaired electrons and 71% of the atoms' spin on one Ni, it has 4 O at 1.88 Å, where Zn had 4 O at 1.96 to 1.99 Å.", "In HSE06 some of the charge is in a band at a charge of +4, +2 and −2, so those are left out.", "The remaining notes are on the crystal's structure and ground state.", "Learned potentials relaxed some other structures of this formula and put them higher, and DFT didn't calculate them, so one may still be lower."]}, "run_times": {"this_property": ["Our DFT code, r²SCAN single point (16 atoms, 48 k-points): 13 s on 4 vCPUs (Intel Xeon).", "Our DFT code, HSE06 single point (16 atoms, 90 k-points): 2.0 min on 16 vCPUs (Intel Xeon).", "Our DFT code, r²SCAN single point with band energies (16 atoms, 108 k-points, bands at 4 k-points): 26 s on 4 vCPUs (Intel Xeon).", "Our DFT code, r²SCAN DFPT Γ-point phonons, permittivity and Born charges with their ground state (16 atoms, 200 k-points, 990-point k-mesh for the density and further k-points of its own for the field's response): 4.9 min on 16 vCPUs (AMD EPYC).", "pydefect, finite-size charge corrections, 43 runs: 2 to 3 s each on 4 vCPUs (AMD EPYC), summing to 1.8 min.", "Its runs, timed or not, include those on the perfect crystal, and the semilocal search for the defect's structures."]}}